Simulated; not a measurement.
{"film": "amorphous In–Ga–Zn oxide (In:Ga:Zn = 1:2:1)", "defect": "one added H", "method": "Plane-wave PAW DFT in VASP 6.6.1, with the potentials In_d, Ga_d_GW, Zn, O and H, at 450 eV, in a periodic amorphous cell of about 72 metal atoms, made self-consistent at the one k-point (¼, ¼, ¼). Each run begins with a rough one in PBEsol, which in a charged cell gives a BRMIX warning, as it starts from neutral atoms. Every run is a single point at a structure that r²SCAN relaxed in our DFT code, in a cell that a learned potential had quenched. A defect's structure is a minimum from a search about one site. It needn't be the lowest there, nor its charge the stable one. The cell has one defect for about 100 O, and a uniform background cancels any charge. Its O are matched to the perfect film's by the least movement, which also names any vacant site, and a distance from the defect is from the nearest of that site and its H. The O K edge is the absorption of X-rays by one O's 1s electron, in the dipole approximation, as the mean of three polarisations. The cell is made self-consistent, without spin, with a whole 1s electron or half of one taken from that O and from the cell, in the meta-GGA r²SCAN or LAK. With that density held, the empty levels are found at four special k-points. A line's energy is its level, plus the cost in total energy of the whole hole in the same functional, plus one constant for each method, which puts crystalline ZnO's highest peak at 537.6 eV, the median of seven published spectra, which span 1.1 eV. Lines are Gaussians, 1 eV wide at half height, and there are no vibrations or excitations of a second electron. Everything is for 528 to 548 eV. The edge is where the cross-section first reaches 0.25 Mb, the mean energy is weighted by it, and a peak is a maximum that stands out by 3% of the highest. An initial-state shift is the depth of r²SCAN's 1s level with no hole, less the mean in the perfect cell. For that, the levels of the half of the atoms that lie furthest from the defect are aligned with the perfect cell's. The O is the hydroxyl's, or at a vacancy the one within 4 Å whose level the vacancy changes most, up or down. It's compared with the O at the same site of the perfect film. A film's spectrum would be the mean over all its O. The initial-state shifts aren't corrected for the charged defect's periodic images or background. In, Ga and Zn count as bonded to O within 2.65, 2.35 and 2.5 Å, and to H within 2.45, 2.2 and 2.25, and H to O within 1.3.", "film's_making": "The film is modelled by 8 cubic, periodic and stoichiometric cells of 171 atoms, with no surface and no hydrogen of their own. A learned potential cooled each from a melt, at 10 K/ps from 1,900 to 700 K, at no pressure. r²SCAN relaxed the cells to zero pressure, though a cube keeps a shear stress of about 1 GPa, and aged them: it put a vacancy (neutral, and +2) or a proton at each O, or a hydride beside each metal atom, relaxed, undid that and relaxed again, and kept any form that was over 0.04 eV lower with no O–O or metal–metal bond. A wider search can still find lower ones. A sputtered or ALD film isn't made so, and its structure may differ.", "known_errors": "At three sites in r²SCAN with a whole hole, a 3×3×3 mesh in place of the four k-points changed the cross-section by 1% on average, and moved the edge and peaks by at most 0.1 eV, though a faint peak can come or go. No larger cell was tried, and no second code has repeated a spectrum.", "lab_check": "Six measured peaks of crystalline β-Ga₂O₃, In₂O₃ and Mg(OH)₂ were compared with our nearest ones. On the scale that we had fixed beforehand, from the highest peaks of ZnO and MgO, r²SCAN's with a whole hole were 1.0 eV off on average, or 30% of the peaks' spacing, which misses our bar of 15%. That matched different peaks of MgO, so after seeing the spectra we set the scale here on ZnO alone. On it the miss is 0.5 eV (15%) with a whole hole in either functional, which is no fresh test. Half a hole does as well on the oxides, but gives no separate first peak in the hydroxide. The heights weren't checked, and we found no measured spectrum of a film like these or of a defect.", "series": "O K edges: added H atoms in amorphous In–Ga–Zn oxide (In:Ga:Zn = 1:2:1)", "cell": {"name": "cell 6, site 138", "atoms_with_no_defect": "In18 Ga36 Zn18 O99", "side_Å": 13.02, "film's_density_g/cm³": 5.66}, "charge": "+1", "hydrogen_is": "a hydroxyl", "atoms_within_4_Å_of_the_defect_or_described_below,_by_their_numbers_in_this_cell,_xyz_in_Å": "H 171: 0.00 0.00 0.00; O 116: 0.82 -0.55 0.22; O 73: -1.13 0.60 -0.92; Ga 34: 0.55 -2.08 -0.82; Ga 44: 1.48 -0.72 1.99; In 4: 0.22 0.94 -2.52; O 89: 1.87 1.48 -1.29; O 137: 0.34 2.58 0.96; O 135: 0.04 -1.30 -2.46; Ga 24: 1.97 1.99 0.46; O 159: -1.08 -2.64 -0.22; O 158: 0.13 0.24 2.93; In 16: -1.32 2.65 -0.44; In 12: -2.18 -1.13 -1.79; Ga 51: -0.54 1.91 2.45; O 138: -2.14 1.91 1.43; O 120: 2.58 0.86 1.76; Ga 26: -3.03 0.34 1.18; Zn 66: -1.28 -2.49 1.74; O 125: 0.59 -2.41 2.26; O 136: -2.55 -1.11 2.17; O 111: -3.58 -0.53 -0.36; O 122: 2.13 -2.87 -0.97; O 91: -0.94 2.93 -2.54", "O": "atom 116", "is": "a hydroxyl's O", "neighbours_(and_how_many_O_each_metal_has)": "Ga at 1.87 Å (4 O), Ga at 1.89 Å (5 O); H at 1.016 Å", "from_the_defect_Å": 1.02, "in_the_perfect_film": "Ga at 1.82 Å (4 O), Ga at 1.84 Å (5 O), Ga at 2.08 Å (5 O)", "moved_from_there_Å": 0.39, "initial-state_shift_in_r²SCAN_eV": 0.52, "of_which_the_change_from_the_perfect_film_eV": 1.22, "absorption_in_the_perfect_film": {"cross-section_in_Mb_at_every_0.5_eV_from_528_eV": {"r²SCAN, whole hole": "0.00 0.00 0.00 0.00 0.00 0.00 0.02 0.05 0.12 0.22 0.33 0.48 0.66 0.83 0.89 0.85 0.94 1.12 1.19 1.08 0.93 0.85 0.77 0.71 0.68 0.64 0.56 0.48 0.41 0.37 0.34 0.34 0.36 0.38 0.39 0.42 0.40 0.34 0.30 0.32 0.34", "r²SCAN, half a hole": "0.00 0.00 0.00 0.00 0.00 0.02 0.04 0.07 0.13 0.18 0.26 0.37 0.50 0.67 0.75 0.76 0.80 1.01 1.23 1.24 1.20 1.15 1.04 0.99 0.97 0.87 0.76 0.67 0.59 0.52 0.47 0.45 0.46 0.47 0.50 0.50 0.43 0.37 0.37 0.40 0.40", "LAK, whole hole": "0.00 0.00 0.00 0.00 0.00 0.01 0.02 0.06 0.13 0.23 0.34 0.49 0.68 0.81 0.84 0.81 0.91 1.11 1.18 1.05 0.88 0.79 0.71 0.66 0.67 0.64 0.57 0.48 0.40 0.36 0.34 0.34 0.36 0.37 0.38 0.40 0.38 0.32 0.30 0.32 0.33"}, "peaks_in_eV_(and_Mb)": {"r²SCAN, whole hole": "534.9 (0.90), 536.9 (1.19), 545.6 (0.42)", "r²SCAN, half a hole": "537.2 (1.25), 545.2 (0.51)", "LAK, whole hole": "536.9 (1.18), 545.6 (0.40)"}, "edge_eV": {"r²SCAN, whole hole": 532.63, "r²SCAN, half a hole": 532.95, "LAK, whole hole": 532.61}, "mean_energy_eV": {"r²SCAN, whole hole": 538.93, "r²SCAN, half a hole": 539.46, "LAK, whole hole": 538.91}}, "absorption_with_the_defect": {"cross-section_in_Mb_at_every_0.5_eV_from_528_eV": {"r²SCAN, whole hole": "0.00 0.00 0.00 0.00 0.00 0.00 0.00 0.00 0.00 0.01 0.03 0.09 0.17 0.29 0.41 0.50 0.57 0.73 0.98 1.28 1.42 1.40 1.31 1.28 1.30 1.18 1.04 0.91 0.74 0.58 0.47 0.37 0.32 0.30 0.32 0.32 0.31 0.34 0.38 0.37 0.32", "r²SCAN, half a hole": "0.00 0.00 0.00 0.00 0.00 0.00 0.00 0.00 0.01 0.02 0.05 0.10 0.16 0.23 0.30 0.35 0.41 0.47 0.60 0.80 0.98 1.17 1.30 1.34 1.30 1.25 1.30 1.41 1.38 1.19 0.94 0.71 0.54 0.49 0.44 0.39 0.40 0.46 0.48 0.42 0.38", "LAK, whole hole": "0.00 0.00 0.00 0.00 0.00 0.00 0.00 0.00 0.00 0.01 0.03 0.08 0.16 0.26 0.38 0.47 0.56 0.74 1.01 1.26 1.39 1.36 1.27 1.23 1.28 1.16 0.99 0.89 0.76 0.60 0.47 0.37 0.32 0.30 0.32 0.32 0.31 0.32 0.37 0.37 0.33"}, "peaks_in_eV_(and_Mb)": {"r²SCAN, whole hole": "538.1 (1.42), 547.2 (0.39)", "r²SCAN, half a hole": "539.5 (1.34), 541.7 (1.43), 546.8 (0.48)", "LAK, whole hole": "538.1 (1.39), 539.9 (1.28), 547.3 (0.38)"}, "edge_eV": {"r²SCAN, whole hole": 534.35, "r²SCAN, half a hole": 534.63, "LAK, whole hole": 534.45}, "mean_energy_eV": {"r²SCAN, whole hole": 539.99, "r²SCAN, half a hole": 540.83, "LAK, whole hole": 540.02}}, "change_from_the_perfect_film_eV": {"edge": {"r²SCAN, whole hole": 1.72, "r²SCAN, half a hole": 1.68, "LAK, whole hole": 1.84}, "mean energy": {"r²SCAN, whole hole": 1.07, "r²SCAN, half a hole": 1.37, "LAK, whole hole": 1.11}}, "run_times": ["r²SCAN ground state, with core levels and field gradients, in VASP, 2 runs (171 to 172 atoms): 990 to 1,251 s each on 16 vCPUs (AMD EPYC).", "r²SCAN single point with a core hole, and its absorption at that density, in VASP, 2 runs (171 to 172 atoms): 1,671 to 2,269 s each on 16 vCPUs (AMD EPYC).", "r²SCAN single point with half a core hole, and its absorption at that density, in VASP, 2 runs (171 to 172 atoms): 2,301 to 2,497 s each on 16 vCPUs (AMD EPYC, Intel Xeon).", "LAK single point with a core hole, and its absorption at that density, in VASP, 2 runs (171 to 172 atoms): 2,406 to 2,910 s each on 16 vCPUs (AMD EPYC, Intel Xeon).", "LAK ground state, with core levels and field gradients, in VASP, 2 runs (171 to 172 atoms): 949 to 1,027 s each on 16 vCPUs (AMD EPYC, Intel Xeon)."]}